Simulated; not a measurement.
{"formula": "Sr2GaRhO5", "space_group": "Cmc2_1", "property": "electric field gradients and quadrupole couplings", "method": {"name": "r²SCAN", "program": "dft", "known_error": "In our tests on 74 crystals, 83 quadrupole couplings of various elements lay typically 10% from the measured ones, and within 25% four times in five, though small ones can be far off."}, "notes": ["The gradients are for atoms at rest. Vzz is the tensor's principal value of largest size. A coupling is the size of eQVzz/h, for the isotope's tabulated quadrupole moment Q (Stone, IAEA, INDC(NDS)-0833, 2021). A site's number counts its element's sites in the structure's order.", "The remaining notes are on the crystal's structure and ground state.", "In our tests on compounds of Rh, Ir, Pd, Pt or Au with oxygen or a halogen, the gap in r²SCAN was typically 30 to 50% narrower than HSE06's, which may itself be too wide."], "caution": "Some of these results are doubtful; see the notes after them.", "values": {"sites": {"Sr1": {"Vzz_1e21_V_per_m2": -12.1, "asymmetry": 0.23, "isotope": "87Sr", "quadrupole_coupling_size_MHz": 88.9, "highest_NQR_line_MHz": 14.8}, "Sr2": {"Vzz_1e21_V_per_m2": -3.14, "asymmetry": 0.08, "isotope": "87Sr", "quadrupole_coupling_size_MHz": 23.2, "highest_NQR_line_MHz": 3.86}, "Ga": {"Vzz_1e21_V_per_m2": 6.37, "asymmetry": 0.91, "Vzz_axis": "at 86° to its shortest bond (to O)", "isotope": "69Ga", "quadrupole_coupling_size_MHz": 26.3, "highest_NQR_line_MHz": 14.9}, "Rh": {"Vzz_1e21_V_per_m2": -2.5, "asymmetry": 0.42}, "O1": {"Vzz_1e21_V_per_m2": -7.0, "asymmetry": 0.03, "isotope": "17O", "quadrupole_coupling_size_MHz": 4.33, "highest_NQR_line_MHz": 1.3}, "O2": {"Vzz_1e21_V_per_m2": -11.8, "asymmetry": 0.57, "isotope": "17O", "quadrupole_coupling_size_MHz": 7.28, "highest_NQR_line_MHz": 2.07}, "O3": {"Vzz_1e21_V_per_m2": -6.17, "asymmetry": 0.98, "isotope": "17O", "quadrupole_coupling_size_MHz": 3.82, "highest_NQR_line_MHz": 1.01}, "O4": {"Vzz_1e21_V_per_m2": 12.1, "asymmetry": 0.06, "isotope": "17O", "quadrupole_coupling_size_MHz": 7.52, "highest_NQR_line_MHz": 2.25}, "O5": {"Vzz_1e21_V_per_m2": 6.77, "asymmetry": 0.34, "isotope": "17O", "quadrupole_coupling_size_MHz": 4.19, "highest_NQR_line_MHz": 1.23}}}, "structure": {"cell": {"a": 3.309, "b": 13.297, "c": 10.473}, "sites": [["Sr", "4a", 0, 0.1047, 0], ["Sr", "4a", 0, 0.1464, 0.3796], ["Ga", "4a", 0, 0.4719, 0.229], ["Rh", "4a", 0, 0.2128, 0.6626], ["O", "4a", 0, 0.0589, 0.6473], ["O", "4a", 0, 0.2814, 0.0399], ["O", "4a", 0, 0.3177, 0.2811], ["O", "4a", 0, 0.3775, 0.6805], ["O", "4a", 0, 0.4936, 0.8974]], "relaxed_in": "r²SCAN", "starting_structure": "a calculated one from the Alexandria database"}, "ground_state": {"method": "r²SCAN", "program": "dft", "energy_above_hull_meV_per_atom": 46, "magnetic_order": "none"}, "notes_on_the_results": {"notes": ["By Löwdin's projections, Ga's p orbital along the axis of Vzz holds 0.44 electrons, and the two across it 0.44 each on average. These counts move charge from anions to cations, so they compare only between sites with like neighbours, and to about 0.03 electron. In our tests an imbalance of under 0.2 electron followed the gradient poorly.", "Where the asymmetry is near 1, Vzz's sign and axis say little."]}, "run_times": {"this_property": ["r²SCAN single point with electric field gradients (18 atoms, 180 k-points): 36 s on 4 vCPUs (AMD EPYC).", "r²SCAN single point (18 atoms, 180 k-points): 52 s on 4 vCPUs (AMD EPYC).", "Together these used 5.9 vCPU-minutes."]}}